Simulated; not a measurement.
{"material": "amorphous Ti₀.₈Ga₀.₂O₁.₉ on InGaAs₂", "family": "amorphous insulators on silicon, germanium and other cubic channels", "design": {"channel": "InGaAs2", "host": "Ti", "guest": "Ga", "share": 0.2, "nitrogen": 0}, "what": "one cell of amorphous Ti₀.₈Ga₀.₂O₁.₉", "formula": "Ga8Ti32O76", "method": "Quenched from the melt with the learned potential PET-MAD, which also gave the vibrations, and relaxed with its cell in r²SCAN (our DFT code). The gap with vibrations is from one snapshot, so its difference from the gap at rest is noisy. A gap is at Γ. It passes over one filled level for every 20 anions, and up to as many empty ones that are spread over fewer than ten atoms. The number of empty levels that are passed over is 0 in r²SCAN, 0 in HSE06, and in dielectric-dependent PBE0 0 at rest and 1 in the snapshot. So those four gaps may not all end on the same level. With no empty level passed over in each, and the same filled ones, the gaps would be 3.45, 4.63, 5.42 and 5.06 eV. Our DFT code is version 0.2.0, and VASP is version 6.6.1, in our patched build r10. PET-MAD gives forces in two ways, as the gradient of its energy and by a quicker direct prediction, which needn't agree with it. This cell was quenched with the gradient, and the glasses in the method's own check against measurements with the direct forces. The optical permittivity is from r²SCAN in VASP.", "check_against_measurements": {"summary": "This method failed its check, against internal photoemission from one group on 12 channels and photoemission from seven groups on silicon. Between channels, a change in the insulator's conduction edge over the channel's valence edge was 0.68 eV off (root mean square), where 0.5 was allowed and predicting no change gives 0.70. A change of insulator was 0.69 eV off for electrons, against 0.64, and 0.87 for holes, against 0.92. Without silica, both were about twice as far off as predicting no change. Against internal photoemission, the conduction edges of insulators other than silica lay 0.5 eV too low on silicon, on average, and 0.5 eV too high on germanium. Barriers for holes were 0.7 eV too high on average, and Al₂O₃'s and HfO₂'s on silicon 0.9 to 2.3 eV too high. Nine of the alloy channels weren't compared, SiGe among them. The channel's gap, which the barrier for electrons subtracts, is unchecked, as are the density, the permittivity and the bonds.", "properties": {}}, "caveats": ["By our own rule, a cell is partly crystallised if its cations' strongest Bragg peak is over half a perfect crystal's. Glassy ones have 0.15 to 0.4 of it, and some lie between.", "The hybrid's gaps of these glasses can miss those of real films by about 2 eV either way. Silica's is 9.9 eV against a measured 8.9 (Afanas'ev and Stesmans, 2000)."], "quench_ps": 14.7, "partly_crystallised": false, "density_g_cm3": 3.289, "optical_permittivity_zz": 3.967, "gap_ev": {"r2scan": 3.447, "hse06": 4.632, "dielectric_dependent_pbe0": 5.418, "dielectric_dependent_pbe0_with_vibrations": 5.098}, "cations": {"Ga": {"anions_around": 4.125, "median_bond_angstrom": 1.857}, "Ti": {"anions_around": 5.0, "median_bond_angstrom": 1.876}}, "largest_force_left_ev_angstrom": 0.02, "structure_from_learned_potential": {"lattice_angstrom": [[11.839, 0.0, 0.0], [0.0, 11.839, 0.0], [0.0, 0.0, 11.839]], "sites_fractional": [["O", 0.1821, 0.7134, 0.0375], ["Ti", 0.8895, 0.9492, 0.7685], ["O", 0.4706, 0.4012, 0.7461], ["Ti", 0.9313, 0.471, 0.7925], ["Ti", 0.2247, 0.7838, 0.4492], ["O", 0.8193, 0.3944, 0.534], ["O", 0.2702, 0.4332, 0.9125], ["Ti", 0.715, 0.4036, 0.1862], ["Ga", 0.3527, 0.745, 0.6626], ["O", 0.9442, 0.9604, 0.3645], ["O", 0.7992, 0.7288, 0.0404], ["O", 0.8466, 0.7694, 0.4953], ["O", 0.8681, 0.4463, 0.1648], ["O", 0.0859, 0.7427, 0.4101], ["Ti", 0.4053, 0.1948, 0.0168], ["O", 0.9919, 0.6159, 0.1407], ["O", 0.0976, 0.3285, 0.198], ["Ti", 0.5558, 0.5531, 0.7433], ["O", 0.4299, 0.6344, 0.1978], ["O", 0.4842, 0.1146, 0.1245], ["O", 0.6179, 0.8103, 0.3979], ["Ti", 0.5198, 0.8958, 0.4782], ["O", 0.1863, 0.24, 0.703], ["Ti", 0.7295, 0.7096, 0.3833], ["O", 0.8493, 0.2152, 0.3915], ["O", 0.0722, 0.4162, 0.8014], ["Ti", 0.5884, 0.6121, 0.1531], ["Ga", 0.1978, 0.3183, 0.5658], ["O", 0.3503, 0.2513, 0.8547], ["Ti", 0.2062, 0.0836, 0.4146], ["O", 0.8698, 0.917, 0.9155], ["Ga", 0.6814, 0.4582, 0.4993], ["Ti", 0.0105, 0.0051, 0.2323], ["O", 0.2061, 0.7834, 0.6133], ["O", 0.1029, 0.0862, 0.5425], ["Ti", 0.6197, 0.9523, 0.7556], ["O", 0.4595, 0.9232, 0.2811], ["O", 0.9367, 0.123, 0.735], ["O", 0.4349, 0.6155, 0.6536], ["O", 0.5756, 0.7628, 0.1248], ["Ti", 0.1847, 0.1964, 0.195], ["O", 0.2873, 0.2471, 0.0916], ["Ti", 0.7701, 0.1201, 0.0921], ["O", 0.8961, 0.0733, 0.1608], ["Ti", 0.4444, 0.1887, 0.4991], ["O", 0.6563, 0.2317, 0.7778], ["Ti", 0.4197, 0.4128, 0.8944], ["Ti", 0.0248, 0.4637, 0.2205], ["O", 0.4575, 0.0467, 0.4609], ["O", 0.2852, 0.2093, 0.4876], ["O", 0.1193, 0.1887, 0.903], ["O", 0.5963, 0.9071, 0.6092], ["Ti", 0.1189, 0.7162, 0.1698], ["Ti", 0.7421, 0.8614, 0.987], ["O", 0.3328, 0.0678, 0.9382], ["O", 0.8461, 0.7474, 0.2864], ["O", 0.9013, 0.5369, 0.9276], ["O", 0.3509, 0.4478, 0.3156], ["O", 0.6997, 0.5282, 0.0726], ["Ti", 0.8549, 0.5877, 0.0608], ["O", 0.2998, 0.1227, 0.2847], ["O", 0.7002, 0.9863, 0.0692], ["O", 0.7199, 0.6089, 0.5056], ["O", 0.675, 0.3744, 0.3477], ["O", 0.1282, 0.0729, 0.1142], ["O", 0.5153, 0.4689, 0.4641], ["O", 0.6409, 0.8538, 0.8711], ["O", 0.403, 0.8172, 0.5307], ["O", 0.0471, 0.8544, 0.1997], ["Ti", 0.1827, 0.3164, 0.8454], ["Ti", 0.8098, 0.1967, 0.806], ["Ti", 0.4304, 0.8043, 0.1818], ["O", 0.5064, 0.5509, 0.8874], ["O", 0.4924, 0.0292, 0.7883], ["O", 0.2772, 0.4413, 0.5881], ["O", 0.8329, 0.8252, 0.7059], ["O", 0.3086, 0.7949, 0.804], ["O", 0.6297, 0.1016, 0.31], ["Ga", 0.1763, 0.0591, 0.9668], ["Ti", 0.4938, 0.3953, 0.3209], ["Ti", 0.3036, 0.5934, 0.2869], ["Ti", 0.9263, 0.3349, 0.4515], ["O", 0.4702, 0.2451, 0.3466], ["O", 0.3097, 0.6358, 0.4403], ["O", 0.8156, 0.1668, 0.9535], ["O", 0.5498, 0.4419, 0.1859], ["O", 0.8978, 0.585, 0.6884], ["O", 0.0509, 0.3096, 0.5321], ["O", 0.163, 0.563, 0.2342], ["O", 0.0914, 0.1205, 0.317], ["O", 0.1582, 0.9154, 0.9099], ["O", 0.2447, 0.03, 0.7198], ["O", 0.2663, 0.756, 0.2617], ["Ti", 0.089, 0.1056, 0.6851], ["Ga", 0.1836, 0.8841, 0.7458], ["Ga", 0.2675, 0.8133, 0.957], ["Ti", 0.3641, 0.1124, 0.7787], ["O", 0.7487, 0.0368, 0.7561], ["O", 0.7153, 0.2612, 0.1449], ["O", 0.6423, 0.4423, 0.6548], ["O", 0.6044, 0.2414, 0.5253], ["O", 0.6671, 0.6045, 0.2814], ["O", 0.6697, 0.6551, 0.7233], ["O", 0.2285, 0.9338, 0.4187], ["Ti", 0.5747, 0.2996, 0.6776], ["Ga", 0.3833, 0.5259, 0.5292], ["O", 0.4908, 0.3216, 0.9954], ["O", 0.373, 0.8558, 0.057], ["Ga", 0.6973, 0.2154, 0.3904], ["Ti", 0.7977, 0.6857, 0.6385], ["Ti", 0.4812, 0.0821, 0.2709], ["Ti", 0.945, 0.8103, 0.3823], ["O", 0.9783, 0.4546, 0.3588], ["O", 0.0429, 0.9445, 0.7183], ["O", 0.4396, 0.2003, 0.6557], ["O", 0.8513, 0.3421, 0.7885]]}, "structure_after_r2scan": {"lattice_angstrom": [[11.586, 0.183, 0.572], [0.183, 11.597, -0.027], [0.572, -0.027, 12.452]], "sites_fractional": [["O", 0.2, 0.7125, 0.0275], ["Ti", 0.8733, 0.9409, 0.7962], ["O", 0.466, 0.3828, 0.6942], ["Ti", 0.9115, 0.4818, 0.7977], ["Ti", 0.2293, 0.8077, 0.4948], ["O", 0.8755, 0.3475, 0.5224], ["O", 0.2556, 0.4334, 0.8869], ["Ti", 0.7293, 0.4122, 0.2008], ["Ga", 0.3559, 0.7487, 0.6799], ["O", 0.9212, 0.9634, 0.3517], ["O", 0.7965, 0.7301, 0.0775], ["O", 0.8298, 0.7906, 0.5122], ["O", 0.8844, 0.4522, 0.1608], ["O", 0.0901, 0.7854, 0.4517], ["Ti", 0.4081, 0.1947, 0.0261], ["O", 0.0067, 0.6166, 0.1267], ["O", 0.0875, 0.3291, 0.2308], ["Ti", 0.5455, 0.5342, 0.6988], ["O", 0.4477, 0.6505, 0.2274], ["O", 0.5002, 0.1404, 0.1282], ["O", 0.6288, 0.8, 0.4065], ["Ti", 0.5432, 0.8884, 0.5043], ["O", 0.1276, 0.2464, 0.6856], ["Ti", 0.7505, 0.6952, 0.3867], ["O", 0.872, 0.2095, 0.3478], ["O", 0.0592, 0.4388, 0.7856], ["Ti", 0.6055, 0.6193, 0.1666], ["Ga", 0.1946, 0.3066, 0.5575], ["O", 0.3184, 0.2578, 0.7878], ["Ti", 0.1965, 0.0949, 0.4222], ["O", 0.8521, 0.8955, 0.9292], ["Ga", 0.7494, 0.4358, 0.4924], ["Ti", 0.0009, 0.0075, 0.2251], ["O", 0.2044, 0.7933, 0.6438], ["O", 0.0826, 0.0674, 0.5518], ["Ti", 0.6241, 0.9223, 0.7728], ["O", 0.46, 0.9369, 0.2495], ["O", 0.9174, 0.1171, 0.758], ["O", 0.4058, 0.6028, 0.65], ["O", 0.5758, 0.7613, 0.1037], ["Ti", 0.187, 0.1991, 0.2101], ["O", 0.2891, 0.2603, 0.105], ["Ti", 0.7465, 0.1109, 0.1127], ["O", 0.8858, 0.063, 0.1462], ["Ti", 0.4625, 0.1667, 0.4973], ["O", 0.6526, 0.2348, 0.7656], ["Ti", 0.4018, 0.3929, 0.8449], ["Ti", 0.0258, 0.4787, 0.2266], ["O", 0.493, 0.0284, 0.4403], ["O", 0.3011, 0.1844, 0.5108], ["O", 0.1041, 0.2097, 0.9054], ["O", 0.616, 0.9045, 0.6198], ["Ti", 0.1259, 0.7203, 0.1561], ["Ti", 0.7105, 0.8441, 0.0102], ["O", 0.3305, 0.1011, 0.9359], ["O", 0.8935, 0.7264, 0.3184], ["O", 0.8979, 0.5635, 0.923], ["O", 0.342, 0.4596, 0.3165], ["O", 0.7083, 0.5227, 0.0799], ["Ti", 0.8658, 0.5904, 0.0632], ["O", 0.3049, 0.1377, 0.2949], ["O", 0.6779, 0.9752, 0.0836], ["O", 0.7558, 0.5921, 0.4957], ["O", 0.6975, 0.3787, 0.3599], ["O", 0.1285, 0.0935, 0.1173], ["O", 0.4913, 0.4748, 0.4668], ["O", 0.6276, 0.8319, 0.892], ["O", 0.4093, 0.8225, 0.5551], ["O", 0.0571, 0.8651, 0.1836], ["Ti", 0.1624, 0.3242, 0.8229], ["Ti", 0.7885, 0.1989, 0.8312], ["Ti", 0.424, 0.8149, 0.1703], ["O", 0.5006, 0.5232, 0.8373], ["O", 0.4831, 0.9984, 0.7941], ["O", 0.2352, 0.4487, 0.5778], ["O", 0.803, 0.8261, 0.7255], ["O", 0.3122, 0.8031, 0.8144], ["O", 0.652, 0.105, 0.2761], ["Ga", 0.1684, 0.0864, 0.9719], ["Ti", 0.4851, 0.404, 0.3383], ["Ti", 0.3, 0.6142, 0.2955], ["Ti", 0.9667, 0.3094, 0.4042], ["O", 0.4814, 0.2442, 0.3594], ["O", 0.2989, 0.6583, 0.4421], ["O", 0.7705, 0.164, 0.9709], ["O", 0.5622, 0.454, 0.2125], ["O", 0.8709, 0.5852, 0.691], ["O", 0.1119, 0.2641, 0.4464], ["O", 0.1577, 0.5791, 0.2462], ["O", 0.0951, 0.096, 0.3145], ["O", 0.1615, 0.9353, 0.9259], ["O", 0.2376, 0.0378, 0.7273], ["O", 0.2675, 0.7628, 0.23], ["Ti", 0.0704, 0.0965, 0.6882], ["Ga", 0.1793, 0.8919, 0.7747], ["Ga", 0.2776, 0.8301, 0.9622], ["Ti", 0.3688, 0.1039, 0.7695], ["O", 0.7273, 0.0294, 0.7956], ["O", 0.7275, 0.2713, 0.1591], ["O", 0.6629, 0.4256, 0.6254], ["O", 0.6286, 0.2175, 0.5072], ["O", 0.6986, 0.6112, 0.2753], ["O", 0.634, 0.6649, 0.6848], ["O", 0.2543, 0.9486, 0.437], ["Ti", 0.5913, 0.2809, 0.6513], ["Ga", 0.3519, 0.5329, 0.528], ["O", 0.4717, 0.3048, 0.9432], ["O", 0.3794, 0.8761, 0.0505], ["Ga", 0.7139, 0.2107, 0.3665], ["Ti", 0.7829, 0.6968, 0.6389], ["Ti", 0.4889, 0.0899, 0.2648], ["Ti", 0.9458, 0.8261, 0.4119], ["O", 0.9567, 0.4675, 0.3572], ["O", 0.0338, 0.9364, 0.7449], ["O", 0.4688, 0.1598, 0.6465], ["O", 0.8371, 0.3475, 0.8198]]}, "run_times": ["r²SCAN and HSE06 on the channel's crystal in our DFT code (8 atoms): 279 s on 16 vCPUs (AMD EPYC).", "melt and quench of the insulator on the channel with PET-MAD, 10 runs (245 atoms): 1,042 to 2,178 s each on 16 vCPUs (AMD EPYC).", "r²SCAN relaxation of the stack in our DFT code, 10 runs (245 atoms): 203 to 602 s each on 16 vCPUs (AMD EPYC, Intel Xeon).", "melt, quench and vibrations of the glass with PET-MAD, on its energy's gradient, 6 runs (116 atoms): 4,272 to 4,612 s each on 4 vCPUs (AMD EPYC).", "r²SCAN relaxation of the glass in our DFT code, 6 runs (116 atoms): 158 to 660 s each on 16 vCPUs (AMD EPYC).", "levels of the glass in our DFT code, once with HSE06 and twice with dielectric-dependent PBE0, 6 runs (116 atoms): 365 to 1,112 s each on 16 vCPUs (AMD EPYC, Intel Xeon)."]}